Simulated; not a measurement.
{"formula": "CoAs2O6", "space_group": "P-31m", "property": "phonon spectrum", "method": {"name": "harmonic phonons by finite displacements in r²SCAN+U", "program": "The DFT code for the forces and phonopy 4.13 for the dynamical matrices, with our own scripts for the force constants, their interpolation and the sums", "known_error": "In our tests of r²SCAN on magnetic insulators, mostly with a U, the highest optical frequency at Γ, without any longitudinal shift, was typically 1% from the measured one and at worst 35% (17 crystals), and the entropy, which lacks the spins' part, up to 22% too low (4). Those tests had phonopy's usual interpolation, and not this one, which hasn't been tested against measurement. It's least sure for the softest sound waves, which it can make too stiff or too soft, and so for the displacements, above all in layers, chains or molecules."}, "notes": ["The force constants are from frozen waves at 8 distinct wavevectors, on a superlattice that is at least 13 Å across.", "The LO–TO splitting is from Born charges and ε∞ found by perturbation theory with PBEsol+U, on the crystal as relaxed in PBEsol+U, with a U of 3.32 eV on Co, so the longitudinal modes and the highest frequency are less sure than the rest.", "The optical frequencies at Γ are without the shift of the longitudinal modes.", "The sums over the modes are given whether or not the crystal survives to each temperature, and leave out anharmonicity, thermal expansion and the spins' part.", "An instability between the calculated wavevectors could be missed, as could a weak one to a uniform strain.", "The Debye temperature is that of a Debye spectrum with the same mean frequency, and can lie far from the usual one, which rests on the sound waves.", "The remaining notes are on the crystal's structure and ground state.", "In our tests on oxides, the gap in r²SCAN with a U missed measured ones by 0.5 eV on average, and was about as often too wide as too narrow.", "r²SCAN+U can choose the wrong magnetic order, or give one to a crystal that really has none."], "structure": {"cell": {"a": 4.789, "c": 4.503}, "sites": [["Co", "1a", 0, 0, 0], ["As", "2d", "1/3", "2/3", 0.5], ["O", "6k", 0.3638, 0, 0.276]], "relaxed_in": "r²SCAN+U (U = 2.3 eV on Co)", "starting_structure": "a calculated one from the Materials Project"}, "values": {"has_imaginary_modes": false, "highest_frequency_cm-1": 781, "optical_frequencies_at_gamma_cm-1": [178, 192, 205, 205, 324, 324, 355, 375, 375, 420, 420, 449, 550, 550, 551, 551, 617, 617, 627, 635, 710, 737, 742, 742], "highest_longitudinal_frequency_at_gamma_cm-1": 759, "frequencies_at_zone_boundary_cm-1": {"A": [90, 90, 165, 174, 174, 203, 224, 285, 285, 374, 394, 394, 420, 420, 425, 541, 541, 560, 560, 589, 589, 650, 695, 727, 754, 754, 781], "M": [121, 148, 150, 167, 176, 186, 286, 296, 302, 315, 357, 381, 396, 433, 468, 514, 559, 576, 611, 623, 639, 650, 696, 736, 738, 746, 749], "L": [128, 143, 160, 181, 186, 220, 272, 288, 301, 339, 343, 363, 366, 447, 492, 534, 536, 595, 603, 613, 646, 655, 672, 689, 730, 744, 768]}, "dispersion_cm-1": {"(ζ, 0, 0)": {"ζ = 0": [0, 0, 0, 178, 192, 205, 211, 324, 324, 355, 375, 420, 420, 429, 449, 550, 550, 551, 616, 617, 627, 635, 710, 733, 737, 742, 742], "ζ = 1/4*": [70, 84, 158, 174, 184, 198, 200, 313, 325, 333, 382, 392, 419, 425, 456, 535, 553, 581, 600, 622, 631, 642, 707, 734, 736, 746, 747], "ζ = 1/2": [121, 148, 150, 167, 176, 186, 286, 296, 302, 315, 357, 381, 396, 433, 468, 514, 559, 576, 611, 623, 639, 650, 696, 736, 738, 746, 749]}, "(ζ, ζ, 0)": {"ζ = 0": [0, 0, 0, 178, 192, 205, 211, 324, 324, 355, 375, 420, 420, 429, 449, 550, 550, 551, 616, 617, 627, 635, 710, 733, 737, 742, 742], "ζ = 1/3*": [156, 156, 166, 167, 167, 170, 268, 268, 301, 359, 359, 397, 397, 399, 476, 494, 580, 581, 581, 626, 626, 692, 706, 706, 738, 738, 758], "ζ = 1/2": [121, 148, 150, 167, 176, 186, 286, 296, 302, 315, 357, 381, 396, 433, 468, 514, 559, 576, 611, 623, 639, 650, 696, 736, 738, 746, 749]}, "(0, 0, ζ)": {"ζ = 0": [0, 0, 0, 192, 205, 205, 232, 324, 324, 357, 375, 375, 420, 420, 449, 550, 550, 551, 551, 617, 617, 627, 710, 737, 742, 742, 759], "ζ = 1/4*": [58, 58, 107, 193, 193, 198, 232, 300, 300, 362, 391, 391, 420, 420, 440, 537, 537, 566, 566, 601, 601, 638, 703, 732, 749, 749, 771], "ζ = 1/2": [90, 90, 165, 174, 174, 203, 224, 285, 285, 374, 394, 394, 420, 420, 425, 541, 541, 560, 560, 589, 589, 650, 695, 727, 754, 754, 781]}}, "density_of_states": {"bin_width_cm-1": 40, "percent_of_modes": [0, 1, 2, 6, 11, 4, 2, 6, 6, 7, 6, 3, 3, 5, 8, 8, 4, 5, 10, 3]}, "mean_frequency_cm-1": 444, "mean_frequency_by_element_cm-1": {"Co": 184, "As": 323, "O": 527}, "debye_temperature_of_the_mean_frequency_K": 851, "widest_gap_cm-1": 0, "zero_point_energy_meV_per_atom": 82.5, "vibrational_free_energy_meV_per_atom": {"50 K": 82, "100 K": 82, "200 K": 76, "298 K": 64, "600 K": -4, "1000 K": -149}, "vibrational_entropy_J_per_K_mol_atoms": {"50 K": 0.5, "100 K": 2.7, "200 K": 8.6, "298 K": 14.4, "600 K": 28.4, "1000 K": 40.3}, "isochoric_heat_capacity_J_per_K_mol_atoms": {"50 K": 1.5, "100 K": 5.2, "200 K": 12.3, "298 K": 17.0, "600 K": 22.4, "1000 K": 23.9}, "isochoric_specific_heat_at_298_K_J_per_g_K": 0.501, "mean_on_site_force_constant_N_per_m": {"Co": 131, "As": 607, "O": 291}, "rms_displacement_along_one_axis_at_298_K_Å": {"Co": 0.07, "As": 0.054, "O": 0.067}, "rms_displacement_along_one_axis_at_0_K_Å": {"Co": 0.041, "As": 0.032, "O": 0.049}, "rms_displacement_by_axis_at_298_K_Å": {"Co": {"c": 0.073, "perpendicular to c": 0.068}, "As": {"c": 0.062, "perpendicular to c": 0.05}, "O": {"c": 0.07, "perpendicular to c": 0.065}}}, "ground_state": {"method": "r²SCAN+U", "program": "dft", "energy_above_hull_meV_per_atom": 0, "magnetic_order": "antiferromagnetic"}, "notes_on_the_results": {"notes": ["For the interpolation, each force constant, apart from the dipoles' part, which is summed by Ewald's method, is shared among its pair's periodic images, with weights that fall as the seventh power of their distance, and the shares are then adjusted to meet Born and Huang's conditions of rotational invariance and zero stress. That leaves the modes at the superlattice's own wavevectors as they were calculated.", "The zone's boundary is listed only where a wave doubles the cell. The softest mode there has 64% of its kinetic energy on As and 36% on O, and moves the atoms mostly perpendicular to c.", "The spectrum has no gap wider than 6 cm⁻¹.", "The forces are those of its calculated antiferromagnetic order at 0 K.", "The dispersion's lines are in the reciprocal axes of the conventional cell, and run from Γ up to the wave that doubles the primitive cell. A point with * is interpolated, which is least sure for the lowest branches, and can make a real mode imaginary, or an imaginary one real. At ζ = 0 the longitudinal modes have their shift for that direction."]}, "run_times": {"this_property": ["r²SCAN+U single point (18 atoms, 96 k-points, spin-polarised): 22 s on 4 vCPUs (AMD EPYC).", "r²SCAN+U single point, 11 runs (18 atoms, 96 k-points, spin-polarised): 21 to 36 s each on 16 vCPUs (AMD EPYC), summing to 4.8 min.", "r²SCAN+U single point, 42 runs (spin-polarised): from 48 s (36 atoms, 48 k-points) to 3.8 min (108 atoms, 16 k-points) on 16 vCPUs (AMD EPYC), summing to 79 min.", "PBEsol+U single point, 5 runs (18 atoms, spin-polarised): from 7 s (48 k-points, light settings) to 19 s (320 k-points) on 4 vCPUs (AMD EPYC), summing to 55 s.", "PBEsol+U search for the lowest filling of the orbitals, 2 runs (18 atoms, 18 k-points, spin-polarised, light settings): 4 to 13 s each on 4 vCPUs (AMD EPYC).", "PBEsol+U relaxation (18 atoms, 75 k-points, spin-polarised, 6 steps): 18 s on 4 vCPUs (AMD EPYC).", "PBEsol+U single point with band energies, 2 runs (18 atoms, 320 k-points, spin-polarised): 9 s (bands at 21 k-points) and 11 s (bands at 68 k-points) on 16 vCPUs (AMD EPYC).", "PBEsol+U DFPT permittivity and Born charges with their ground state (18 atoms, 108 k-points, 144-point k-mesh for the field's response in a reduced basis, spin-polarised): 2.2 min on 16 vCPUs (AMD EPYC).", "phonopy, phonon spectrum and thermal properties from given force constants (9 atoms): 3 s on 4 vCPUs (Intel Xeon).", "phonopy, phonon spectrum and thermal properties from given force constants (9 atoms): 20 s on 1 vCPU (Intel Xeon).", "phonopy, phonon density of states from given force constants (9 atoms): 8 s on 1 vCPU (Intel Xeon).", "phonopy, phonon dispersion from given force constants (9 atoms): 1 s on 1 vCPU (Intel Xeon).", "Together these used 23 vCPU-hours."]}}